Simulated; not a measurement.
{"formula": "DyPtP", "space_group": "P-6m2", "property": "surface energy and work function", "of": {"face": "(1 0 -1 1)", "terminations": ["Pt, with Dy at 0.44 Å beneath it as cut", "P, with Dy at 0.44 Å beneath it as cut"]}, "method": {"name": "r²SCAN on a slab", "program": "our DFT code", "known_error": "In our r²SCAN tests, work functions were 0.2 eV too low on average and up to 0.7 (37 faces of 16 crystals), and five elements' mean surface energies within 21% of measurement; compounds' are untested."}, "notes": ["The surface stress is rough: in our test on one face of a metal, it went from 0.8 to 1.9 N/m with the mesh and the thickness.", "The cut breaks 13.9 Dy–P (3.06 Å), 13.9 Dy–Pt (3.06 Å) and 4.6 Pt–P (2.37 Å) bonds per nm², for the two new faces together.", "The slab's two sides differ, so its energy and stress are their means, and any pair of numbers is in the order of the terminations.", "The slab is bare and stoichiometric. A learned potential (PET-OMat) chose its cut and starting positions, from which r²SCAN relaxed it, with its middle held. A reconstruction may have been missed, and no other thickness was tried.", "The values leave out spin–orbit coupling.", "The remaining notes are on the crystal's structure and ground state.", "Dy is calculated as trivalent, with its 4f electrons held in the core, so their moment and levels are left out. Its PAW file is pslibrary's, regenerated with an added f projector that was set by agreement with VASP.", "The ground state's values with spin–orbit coupling are our DFT code's without it, plus the changes that VASP finds in r²SCAN, since our DFT code can't add it with our PAW files that hold 4f electrons in the core."], "caution": "The crystal's structure or ground state is in some doubt; see the notes after the results.", "structure": {"cell": {"a": 4.1, "c": 3.888}, "sites": [["Dy", "1a", 0, 0, 0], ["Pt", "1d", "1/3", "2/3", 0.5], ["P", "1f", "2/3", "1/3", 0.5]], "relaxed_in": "r²SCAN", "starting_structure": "a calculated one from the Materials Project", "slab": {"atoms": 18, "thickness_A": 15.7, "surface_cell": {"a": 4.1, "b": 5.65, "gamma": 68.7}}}, "values": {"mean_surface_energy_J_per_m2": 1.24, "work_function_eV": [3.8, 3.98], "mean_tensile_surface_stress_averaged_over_directions_N_per_m": 0.5, "outer_atoms_move_out_from_slab_middle_A": [{"Pt": -0.28}, {"P": -0.16}]}, "ground_state": {"method": "r²SCAN", "program": "our DFT code", "energy_above_hull_meV_per_atom": 0, "magnetic_order_without_4f_moments": "none"}, "notes_on_the_results": {"notes": ["The remaining notes are on the crystal's structure and ground state.", "Only estimates put some other structures of this formula higher, so one may still be lower. They rest on stored DFT results in VASP's r²SCAN, shifted by a fit to the scale of our DFT code's r²SCAN. Only the shift depends on structures that a learned potential relaxed."]}, "run_times": {"this_property": ["The learned potential PET-OMat, first guess at the structure, which DFT may not use (3 atoms): 8 s on 4 vCPUs (AMD EPYC).", "The learned potential PET-OMat, screening and relaxations of candidate slabs, 3 runs (at most 112 atoms): from 17 s (1 face) to 2.3 min (12 faces) on 16 vCPUs (AMD EPYC), summing to 3.2 min.", "Our DFT code, r²SCAN relaxation in a fixed cell, 4 runs (cell with vacuum): from 19 s (12 atoms, 90 k-points, 5 steps) to 57 s (24 atoms, 54 k-points, 6 steps) on 16 vCPUs (AMD EPYC), summing to 2.4 min.", "Our DFT code, r²SCAN single point, 5 runs: from 18 s (6 atoms, 1,904 k-points) to 48 s (24 atoms, 112 k-points, cell with vacuum) on 16 vCPUs (AMD EPYC), summing to 2.4 min.", "Our DFT code, r²SCAN single point, 2 runs (3 atoms): 36 s (3,724 k-points) and 82 s (4,900 k-points) on 4 vCPUs (AMD EPYC).", "Together these used 2.3 vCPU-hours.", "These runs were for 4 cuts of its faces together."]}}